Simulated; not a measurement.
{"formula": "BiMgVO5", "space_group": "P2_1/c", "property": "large polarons", "method": {"name": "r²SCAN, by Fröhlich's model and Feynman's solution of it, from the band masses, the Born charges and the vibrations at Γ", "program": "dft", "known_error": "In our tests on six simple semiconductors and halides, the electrons' coupling lay within 20% of the value that follows from measurements in five (listed by Devreese, arXiv:cond-mat/0004497) and was half of it in CuCl (whose measured phonon we took from memory), and holes, edges of d or f bands and compounds of Pb, Bi or Po weren't tested."}, "notes": ["Spin–orbit coupling is left out. Where an edge is made of the levels of Bi, other than s levels, it can change that carrier's mass severalfold, and the other values change with the mass.", "Masses are in electron masses, at the polar phonons' energy from each band edge, and α is the Fröhlich coupling. The model leaves out short-range forces, which can trap a carrier whatever its α.", "Here k is in the reciprocal vectors of the cell that is given.", "The remaining notes are on the crystal's structure and ground state.", "With spin–orbit coupling a gap in r²SCAN is usually too narrow, so it needn't be nearer the real one than the gap without."], "caution": "The crystal's structure or ground state is in some doubt; see the notes after the results.", "values": {"electron_frohlich_coupling": null, "electron_polaron_binding_meV": null, "electron_polaron_mass_m_e": null, "hole_frohlich_coupling": 7.13, "hole_polaron_binding_meV": null, "hole_polaron_mass_m_e": null, "mean_longitudinal_polar_phonon_meV": 55}, "structure": {"cell": {"a": 5.31, "b": 11.605, "c": 7.847, "beta": 113.03}, "sites": [["Bi", "4e", 0.0656, 0.0947, 0.1796], ["Mg", "4e", 0.4491, 0.079, 0.8236], ["V", "4e", 0.1897, 0.6492, 0.9732], ["O", "4e", 0.1493, 0.1729, 0.6311], ["O", "4e", 0.2373, 0.0261, 0.9837], ["O", "4e", 0.2569, 0.5731, 0.1741], ["O", "4e", 0.2958, 0.5699, 0.8261], ["O", "4e", 0.3261, 0.7145, 0.5155]], "relaxed_in": "r²SCAN", "starting_structure": "a calculated one from the Materials Project"}, "ground_state": {"method": "r²SCAN", "program": "dft", "energy_above_hull_meV_per_atom": 0, "magnetic_order": "none"}, "notes_on_the_results": {"notes": ["ε∞ is 4.13 and ε₀ is 15.5, and 1/ε∞ − 1/ε₀, as a mean over directions, is 0.175. The longitudinal polar modes that screen most lie between 20 and 114 meV. One mean stands for them only roughly.", "Electrons, at a point near k = (0.39, 0, −0.1): the conductivity mass is 4.4, and α uses ⟨√m⟩² = 4.6. Summed over the polar modes, α is 6.19, and with a mean phonon of 55 meV the length √(ħ/2mω) is 3.9 Å. The polaron is bound by 383 meV, and its mass is 59. With the band's anisotropy, the coupling adds to the polaron's mass, to first order, as α = 8.15 would in a round band. By direction and band, the masses run from about 1.7 to 18 or more, so one mass stands for them only roughly. The polaron's binding and mass are unsure, since so strongly coupled a carrier may well trap itself and hop, which a large polaron's model doesn't describe. The conductivity mass and the polaron's mass are unsure, since they depend on how the band is interpolated and averaged between the calculated directions. None of these numbers for the electrons counts as a value, since in r²SCAN another valley at a point near k = (0.1, 0, −0.35), or a flat stretch of the band, lies within 0.05 eV of their edge, and the model leaves that out.", "Holes, at a point near k = (0.39, 0, −0.53): the conductivity mass is 4.9, and α uses ⟨√m⟩² = 6.0, over 2 bands. Summed over the polar modes, α is 7.13, and with a mean phonon of 55 meV the length √(ħ/2mω) is 3.4 Å. The polaron is bound by 453 meV, and its mass is 140. With the band's anisotropy, the coupling adds to the polaron's mass, to first order, as α = 9.14 would in a round band. The bands' mixing, which is left out, would make the polaron heavier. By direction and band, the masses run from about 2.0 to 75 or more, so one mass stands for them only roughly. The polaron's binding and mass count as no value, since so strongly coupled a carrier may well trap itself and hop, which a large polaron's model doesn't describe. The conductivity mass and the polaron's mass are unsure, since they depend on how the band is interpolated and averaged between the calculated directions.", "Each band within 0.12 eV of an edge is calculated out to 0.4 Å⁻¹ from it, and interpolated smoothly between the calculated directions. The conductivity mass is from the carriers' mean squared speed in those bands, by Boltzmann's weights. Their kT is set to two fifths of the phonons' energy, so that a parabolic band's current would be carried at that energy.", "For the coupling and the range of masses, a band is taken as a parabola in each direction, which understates α and the polaron's mass where it flattens further out. Where it doesn't reach the phonons' energy, the parabola is fitted where it comes nearest to that, and is rough. In the coupling, a split-off band counts by its Boltzmann factor at 300 K, or is left out if it's over 0.04 eV away and flat in some direction. A polaron's mass is the conductivity mass times the factor that Feynman's whole solution gives for the ellipsoid that best fits its band.", "The remaining notes are on the crystal's structure and ground state.", "Learned potentials relaxed some other structures of this formula and put them higher, and DFT didn't calculate them, so one may still be lower.", "The ground state's band edges weren't searched for again with spin–orbit coupling, so its gap with that may be too wide.", "Without spin–orbit coupling, a wide gap in r²SCAN of an oxide of Bi is typically within about 10% of the measured edge of absorption."]}, "run_times": {"this_property": ["r²SCAN DFPT Γ-point phonons, permittivity and Born charges with their ground state (32 atoms, 24 k-points, further k-points of its own for the field's response): 99 s on 16 vCPUs (AMD EPYC).", "r²SCAN single point with band energies, 3 runs (32 atoms, 24 k-points): from 13 s (bands at 10 k-points) to 54 s (bands at 197 k-points) on 16 vCPUs (AMD EPYC), summing to 1.9 min.", "r²SCAN single point with band energies, 2 runs (32 atoms, 24 k-points, bands at 1 k-point): 15 to 19 s each on 4 vCPUs (AMD EPYC).", "Together these used 60 vCPU-minutes."]}}